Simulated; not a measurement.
{"formula": "Hg2ZnS3", "space_group": "Cmc2_1", "property": "Seebeck coefficient against doping and temperature", "of": {"carriers": "holes"}, "method": {"name": "Boltzmann equation at a constant relaxation time, on HSE06's bands with spin–orbit coupling, as our own script fitted them to its levels and r²SCAN's", "program": "The DFT code and BoltzTraP2 26.3.1", "known_error": "In our tests on 16 doped crystals with gaps under 1 eV in r²SCAN, it missed 66 measured coefficients by 20 μV/K in the median, and nine in ten by under 70."}, "notes": ["BoltzTraP2 interpolated the bands from 118 k-points that symmetry leaves distinct, and misses further points near the edges by about 2 meV.", "Each mass is that of one parabolic band with as many holes and the same conductivity or Seebeck coefficient.", "The values without an axis are for grains of all orientations side by side.", "While one sign of carrier conducts, the coefficient depends on how the relaxation time changes with energy, and not on its length. The second set of values has scattering in proportion to the density of states, which in doped crystals missed measurements by more, nearly always falling short, and sometimes had the wrong sign.", "Doping only moves the Fermi level in the static crystal's bands, which is crude at 10²¹ per cm³. Phonon drag and polarons are left out, and whether the crystal can be so doped or so heated isn't calculated."], "caution": "Some of these results are doubtful; see the notes after them.", "values": {"net_doping_per_cm3": [1e+18, 1e+19, 1e+20, 1e+21], "seebeck_coefficient_microvolt_per_K": {"300 K": [528, 333, 157, 55], "600 K": [636, 439, 249, 102], "900 K": [698, 502, 307, 137]}, "seebeck_coefficient_with_scattering_by_density_of_states_microvolt_per_K": {"300 K": [443, 254, 103, 31], "600 K": [560, 363, 180, 60], "900 K": [564, 427, 237, 85]}, "seebeck_coefficient_by_axis_microvolt_per_K": {"a": {"300 K": [510, 317, 147, 53], "600 K": [624, 427, 239, 98], "900 K": [688, 492, 298, 131]}, "b": {"300 K": [539, 342, 156, 53], "600 K": [635, 438, 246, 100], "900 K": [696, 499, 305, 136]}, "c": {"300 K": [546, 351, 173, 60], "600 K": [656, 458, 266, 108], "900 K": [713, 517, 322, 144]}}, "conductivity_over_relaxation_time_1e18_per_ohm_m_s": {"300 K": [0.031, 0.31, 3.0, 26], "600 K": [0.029, 0.29, 2.8, 26], "900 K": [0.027, 0.27, 2.7, 25]}, "conductivity_over_relaxation_time_by_axis_1e18_per_ohm_m_s": {"a": {"300 K": [0.04, 0.39, 3.5, 27], "600 K": [0.033, 0.33, 3.1, 27], "900 K": [0.03, 0.29, 2.9, 26]}, "b": {"300 K": [0.033, 0.33, 3.3, 27], "600 K": [0.031, 0.31, 3.1, 27], "900 K": [0.029, 0.29, 2.9, 26]}, "c": {"300 K": [0.021, 0.21, 2.2, 24], "600 K": [0.022, 0.22, 2.3, 24], "900 K": [0.023, 0.23, 2.3, 23]}}, "undoped_seebeck_coefficient_microvolt_per_K": {"900 K": -519}, "undoped_seebeck_coefficient_with_scattering_by_density_of_states_microvolt_per_K": {"900 K": -686}, "undoped_seebeck_coefficient_by_axis_microvolt_per_K": {"a": {"900 K": -499}, "b": {"900 K": -501}, "c": {"900 K": -556}}, "undoped_conductivity_over_relaxation_time_1e18_per_ohm_m_s": {"900 K": 0.0025}, "undoped_conductivity_over_relaxation_time_by_axis_1e18_per_ohm_m_s": {"a": {"900 K": 0.0025}, "b": {"900 K": 0.0025}, "c": {"900 K": 0.0025}}, "undoped_carriers_of_each_sign_per_cm3": {"900 K": 1.2e+16}, "fermi_level_below_the_valence_band_top_eV": {"300 K": [-0.09, -0.03, 0.05, 0.23], "600 K": [-0.24, -0.12, 0.01, 0.22], "900 K": [-0.42, -0.24, -0.05, 0.2]}, "conductivity_mass_in_electron_masses": {"300 K": [0.9, 0.9, 0.94, 1.1], "600 K": [0.98, 0.98, 1.0, 1.1], "900 K": [1.0, 1.0, 1.0, 1.1]}, "seebeck_mass_in_electron_masses": {"300 K": [1.3, 1.3, 1.4, 1.9], "600 K": [1.5, 1.5, 1.6, 1.8], "900 K": [1.6, 1.6, 1.7, 1.8]}, "highest_power_factor_over_relaxation_time_1e10_W_per_m_K2_s": {"300 K": 8.0, "600 K": 27, "900 K": 47}, "doping_at_that_power_factor_per_cm3": {"300 K": 7e+20, "600 K": 9e+20, "900 K": 1e+21}, "seebeck_coefficient_at_that_power_factor_microvolt_per_K": {"300 K": 64, "600 K": 108, "900 K": 137}, "with_a_coefficient_of_at_least_100_microvolt_per_K": {"highest_power_factor_over_relaxation_time_1e10_W_per_m_K2_s": {"300 K": 7.6}, "doping_at_that_power_factor_per_cm3": {"300 K": 3e+20}, "seebeck_coefficient_at_that_power_factor_microvolt_per_K": {"300 K": 101}}, "gap_of_these_bands_eV": 1.25}, "structure": {"cell": {"a": 12.163, "b": 7.035, "c": 6.626}, "sites": [["Hg", "8b", 0.1621, 0.1712, 0], ["Zn", "4a", 0, 0.3397, 0.4985], ["S", "4a", 0, 0.3579, 0.8524], ["S", "8b", 0.1558, 0.1774, 0.3876]], "relaxed_in": "r²SCAN", "starting_structure": "a calculated one from the Alexandria database"}, "ground_state": {"method": "r²SCAN", "program": "dft", "energy_above_hull_meV_per_atom": 27, "magnetic_order": "none"}, "notes_on_the_results": {"notes": ["The bands are r²SCAN's, corrected by a fit to HSE06's own levels at 38 k-points. Near the edges the fit misses a point that is left out of it by about 4 meV, on average.", "The bands have a gap of 1.25 eV, against a gap of 0.62 eV in r²SCAN with spin–orbit coupling.", "Within 0.3 eV of their top, the valence bands have maxima at Γ (one valley), at Γ (one valley, 0.02 eV lower) and at Γ (one valley, in one spin–orbit branch, 0.13 eV lower). Where the coupling parts the spins, a valley that is named for a point may lie beside it.", "At 900 K and light doping, the undoped crystal's own electrons and holes shrink the second set's values, which then hang on the gap.", "The undoped values hang on the gap, and the coefficient above all on the assumption that electrons and holes have the same relaxation time. At 900 K they hold only for a perfect crystal, since a real one's defects can outnumber so few carriers. At 300 and 600 K the gap is too wide for the sums to give them.", "The highest power factor is sought among the dopings of 10¹⁷ to 10²¹ per cm³ that give the coefficient the carriers' own sign, and leave the Fermi level within 0.5 eV of the gap. At 900 K it is still rising at one of those limits. At 300 K its coefficient is under 100 μV/K in size, so the carriers' own conduction of heat would leave a poor thermoelectric.", "The remaining notes are on the crystal's structure and ground state.", "Without spin–orbit coupling, a narrow gap in r²SCAN of a compound of Sb, Te, Hg or Tl can be too wide as well as too narrow."]}, "run_times": {"this_property": ["r²SCAN+SOC single point with band energies, 5 runs (12 atoms, 72 k-points): from 20 s (bands at 8 k-points) to 42 s (bands at 55 k-points) on 16 vCPUs (AMD EPYC), summing to 2.8 min.", "Gaussian-process model of a hybrid's correction to the bands, 3 runs: 1 to 2 s each on 4 vCPUs (AMD EPYC), summing to 4 s.", "HSE06+SOC single point with band energies, 4 runs (12 atoms, 3×3×3 k-mesh, light settings): from 92 s (bands at 6 k-points) to 3.0 min (bands at 9 k-points) on 32 vCPUs (AMD EPYC), summing to 8.4 min.", "BoltzTraP2, band interpolation and Boltzmann transport (12 atoms, 12 bands, 118 irreducible k-points): 11 s on 4 vCPUs (AMD EPYC).", "BoltzTraP2, band interpolation and search for valleys (12 atoms, 12 bands, 118 irreducible k-points): 8 s on 4 vCPUs (AMD EPYC).", "Together these used 5.3 vCPU-hours."]}}